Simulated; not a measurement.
{"formula": "V3PdPt4", "space_group": "Pmmm", "property": "magnetic ground state among collinear orders", "method": {"name": "r²SCAN", "program": "dft", "known_error": "On metals of V to Ni other than oxides and halides in our tests, it told rightly whether a magnet has a net moment or is an antiferromagnet in 82 of 96, made strong magnets' net moments 14% too large on average, and gave moments to 13 of 22 that have no magnetic order. Its competing phases and elements may have used any of our builds. Put on one zero, their energies agreed within 0.13 meV per atom in nine of ten, but about one magnetic run in fifty ended in another state."}, "notes": ["The moments are spins alone, and a site's is that within a sphere whose radius is about 0.4 of its atom's shortest bond.", "A label such as V1 counts that element's sites, in the structure's order.", "The values with spin–orbit coupling rest on a further run, with no atom moved and the spins started along c. All the others leave it out.", "Plain r²SCAN's moments in the antiferromagnetic metals that we tested were about right where the measured ones are large, but 1 to 2 μB too high where those are about 2 μB or less. Plain r²SCAN also gives moments, small or large, to many metals that have no magnetic order.", "r²SCAN's large moments on V made several metals' volumes over 5% too large in our tests."], "caution": "Some of these results are doubtful; see the notes after them.", "values": {"magnetic_order": "antiferromagnetic", "kind_of_order_is_decided_in_this_method": true, "net_moment_μB_per_formula_unit": 0.0, "site_moments_μB": {"V1": [1.22, -1.22], "V2": [1.69, -1.69]}, "with_spin_orbit": {"sizes_of_spin_moments_μB": {"V": {"from": 1.19, "to": 1.67}}}, "without_it_on_the_same_k_points": {"sizes_of_spin_moments_μB": {"V": {"from": 1.22, "to": 1.69}}}, "list_of_orders": [{"order": "the ground state's order (spins opposed in half of the V1–V2 pairs at 2.71 Å, none of the V2–V2 pairs at 3.77 Å, all of the V1–V1 pairs at 3.88 Å and all of the V2–V2 pairs at 3.92 Å)", "energy_meV_per_magnetic_atom": -24}, {"order": "spins opposed in half of the V1–V2 pairs at 2.71 Å, all of the V2–V2 pairs at 3.77 Å, all of the V1–V1 pairs at 3.88 Å and all of the V2–V2 pairs at 3.92 Å", "energy_meV_per_magnetic_atom": -13.7}, {"order": "spins opposed in half of the V1–V2 pairs at 2.71 Å, none of the V2–V2 pairs at 3.77 Å, all of the V1–V1 pairs at 3.88 Å and none of the V2–V2 pairs at 3.92 Å", "energy_meV_per_magnetic_atom": -9.2}, {"order": "spins opposed in all of the V1–V2 pairs at 2.71 Å, none of the V2–V2 pairs at 3.77 Å, none of the V1–V1 pairs at 3.88 Å and none of the V2–V2 pairs at 3.92 Å", "energy_meV_per_magnetic_atom": 0}]}, "structure": {"cell": {"a": 3.877, "b": 3.867, "c": 7.749}, "sites": [["V", "1a", 0, 0, 0], ["V", "2s", 0.5, 0, 0.2475], ["Pd", "1c", 0, 0, 0.5], ["Pt", "1f", 0.5, 0.5, 0], ["Pt", "1h", 0.5, 0.5, 0.5], ["Pt", "2r", 0, 0.5, 0.245]], "relaxed_in": "r²SCAN", "starting_structure": "a calculated one from the Alexandria database"}, "ground_state": {"method": "r²SCAN", "program": "dft", "energy_above_hull_meV_per_atom": 40}, "notes_on_the_results": {"notes": ["By their coarse meshes of k-points, the list's energies can be several meV off.", "Spins are opposed in half of the V1–V2 pairs at 2.73 Å and in none of the V2–V2 pairs at 3.84 Å.", "This is the lowest state found from 18 collinear starts. The list's distances and energies, per V, are from rougher runs with fewer k-points, on the structure relaxed from parallel spins. With the two compared states relaxed and with the full k-points, this state lies 29 meV per V below the state that parallel spins led to. Some spins of a parallel start turned over by themselves, so there is no relaxed parallel state to compare with. The list leaves out further states, from −6.6 up.", "In its magnetic order, a distortion shifts atoms by up to 0.02 Å, which is averaged out in the structure that is given."]}}